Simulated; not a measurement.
{"material": "amorphous SiO₂/largely crystalline HfO₂ with an oxide layer of 50% Tc and 50% Y, at 3.6×10¹⁴ cations/cm²", "family": "thinner and thicker dipole layers between amorphous silica and largely crystalline hafnia", "design": {"dopant": "Tc", "codopant": "Y", "share": 50, "cations": 4}, "added_cations_1e14_per_cm2": {"Tc": 1.81, "Y": 1.81}, "method": "Learned potentials made this structure. NEP89 quenched the two films, and PET-MAD relaxed them, and then, with every mass set to 25 u, melted the middle of the stack at 5000 K, held it at 3200 K for 4.5 ps, cooled it to 1400 K in 9 ps and then to 100 K, and relaxed it. r²SCAN at 500 eV (PAW, Γ point, dipole correction) then relaxed it for up to 12 steps, towards 0.12 eV/Å. Atoms tagged 0 stayed where the potentials put them, and those tagged 2 moved as one body. The undoped stacks' and crystalline oxides' values were calculated beforehand in the DFT code, with the same PAW files. A threshold shift is the vacuum step of a blank, which is the same stack with a layer of HfO₂, less this stack's. In trials with Tc alone, at eight cations a cell, no chain of bonds joined the silica to the hafnia in 8 of 11 cells. The shift of such a cell is that of two separate faces with the oxide between them, and not of a bonded gate stack. The blank's layer has as many cations as this one. What HSE06 adds to the blank is taken from a blank with eight. No cell was tested for whether bonds still join the silica to the hafnia.", "check_against_measurements": "At this dose the method failed its check. With La, Al and Y, mean shifts from the blank were 0.165 V off, where predicting no shift gives 0.166, though the three came out in the measured order. From the stack with no layer, which wasn't the check's zero, they were 0.05 V off. The measured values were interpolated or scaled from other doses, and the other elements and quantities are unchecked at this one. No measured shift was compared for Tc. Measured with Y alone, in other stacks: −0.14 V for 0.1 nm of its oxide, and −0.22 V for 0.7 nm (Zheng et al., IEEE Transactions on Electron Devices, 2022).", "limits": "There is no silicon channel, gate metal or fixed charge, and the layer was put at the interface by hand. The potentials have no explicit long-range electrostatics. PET-MAD's energies favour large dipoles more than r²SCAN's do, so it probably exaggerates differences between layers. The slab's free faces can set its gap. The melt's height is fixed by an assumed volume for each oxide, which the added thickness mostly repeats.", "note": "This is one small glass. Its step scatters from glass to glass by 0.6 to 1.2 V, depending on the layer, so only the mean of many is a prediction. A state's shares are as the DFT code divides it among the atoms, and another division would give other shares.", "zero_of_the_shifts": "The blank only adds HfO₂ to HfO₂, which should shift nothing, yet its vacuum step lies 0.21 ± 0.05 V from that of the stack with no layer, for an unknown cause. So the zero of these shifts is unsure by about that much, and those from the blank were mostly more negative than the measured ones.", "threshold_shift_of_all_cells_V": {"mean": -0.266, "standard_error": 0.083, "cells": 114, "mean_from_the_stack_with_no_layer": -0.044}, "r2SCAN": {"vacuum_step_hafnia_less_silica_eV": -1.837, "slab_gap_eV": 1.729, "highest_filled_state_shares": {"O": 0.95, "Si": 0.05, "Hf": 0.0, "Y": 0.0, "Tc": 0.0}, "lowest_empty_state_shares": {"O": 0.48, "Si": 0.0, "Hf": 0.02, "Y": 0.0, "Tc": 0.5}, "threshold_shift_V": 0.241, "largest_force_left_eV_per_angstrom": 0.112, "dopants": {"Tc": {"effective_coordination_number": 3.72, "oxygen_bond_angstrom": 1.716, "share_of_its_oxygens_on_Si": 0.0, "share_of_its_oxygens_on_Hf": 0.38}, "Y": {"effective_coordination_number": 5.84, "oxygen_bond_angstrom": 2.294, "share_of_its_oxygens_on_Si": 0.25, "share_of_its_oxygens_on_Hf": 0.75}}, "Si_O_Si_bridges": 45, "oxygens_on_one_Si": 6, "O_O_bonds": 0}, "structure_from_the_learned_potentials": {"cell_angstrom": [10.5, 10.5, 29.0], "elements": "O O Si O O O O O O Si Si O Si Si Si O O O Si O O O Si O O O Si Si O O Si O O O Si O Si O O Si O O O O O Si O Si O Si Si O O Si Si Si O O O O O Si O O O O Si Si O O O O Hf O O Hf Hf O O Hf O O O Hf O O O O O O O O O Hf O O O Hf Hf O O Hf O Hf O O Hf O Hf O Hf O O O Hf O Hf Hf O O O O O Hf Hf O Hf Hf Hf Hf O O O O O O Hf O O O O Hf O O Y O O O O Y O O Tc O O O Tc O", "tags": "01111011100000101111101111100001011011100010001001100011011011101101010121122121111122211211222211222111122221212111122222112112111111221122222211111111111111", "positions_angstrom": [[4.499, 5.243, 8.224], [2.522, 3.133, 9.372], [5.258, 4.308, 12.056], [8.272, 7.103, 13.885], [2.131, 7.671, 11.318], [5.368, 9.921, 8.054], [2.008, 4.243, 14.815], [9.366, 0.353, 9.773], [0.149, 6.259, 10.217], [0.792, 3.009, 8.874], [7.914, 2.068, 6.6], [8.447, 5.785, 8.733], [2.76, 0.124, 5.86], [0.438, 2.083, 6.09], [9.125, 6.675, 9.878], [2.792, 8.955, 5.446], [1.55, 5.275, 12.289], [9.067, 8.173, 9.194], [1.594, 6.19, 10.955], [8.328, 6.544, 11.255], [0.978, 9.289, 9.522], [0.823, 3.657, 5.705], [7.33, 6.77, 12.49], [5.972, 1.221, 10.025], [9.81, 8.971, 11.486], [8.074, 2.156, 11.237], [0.166, 9.882, 12.526], [3.788, 9.513, 8.247], [1.086, 4.467, 8.156], [6.609, 2.054, 5.595], [2.963, 7.455, 6.277], [2.682, 5.686, 9.911], [4.731, 3.863, 5.97], [5.846, 2.812, 12.298], [3.581, 4.45, 9.419], [4.02, 1.155, 5.441], [2.571, 5.054, 13.558], [2.861, 6.527, 14.23], [6.485, 8.126, 12.24], [8.201, 5.135, 7.276], [9.337, 1.757, 5.847], [6.716, 5.608, 6.707], [10.097, 0.916, 12.298], [8.079, 3.522, 7.304], [2.84, 0.066, 7.479], [6.01, 0.874, 8.469], [6.381, 5.44, 12.448], [5.057, 2.26, 6.127], [9.622, 5.495, 6.506], [9.501, 1.531, 10.896], [6.557, 1.628, 11.48], [3.342, 8.028, 7.754], [1.396, 0.926, 5.399], [5.08, 5.308, 6.695], [2.147, 9.144, 10.672], [9.706, 7.754, 14.626], [7.493, 1.018, 7.79], [1.706, 10.034, 11.979], [3.966, 4.479, 12.983], [1.676, 6.366, 6.294], [4.782, 4.244, 10.506], [6.08, 9.444, 13.128], [10.379, 2.711, 10.15], [4.261, 6.503, 5.896], [3.49, 9.562, 9.869], [0.15, 6.563, 14.981], [0.707, 5.04, 6.643], [9.906, 9.337, 9.905], [0.707, 1.94, 7.672], [3.665, 2.308, 17.399], [5.08, 1.998, 7.74], [6.457, 0.286, 12.339], [9.034, 4.816, 22.062], [3.18, 1.623, 14.538], [5.636, 6.811, 14.877], [3.782, 2.23, 23.167], [7.282, 2.23, 23.169], [3.719, 5.385, 17.667], [5.532, 6.179, 23.542], [4.011, 7.964, 14.92], [1.902, 2.322, 19.384], [9.016, 8.344, 16.022], [8.996, 5.112, 19.95], [9.17, 9.006, 18.15], [0.278, 8.953, 21.786], [9.035, 3.374, 23.591], [3.782, 8.952, 21.783], [2.62, 8.127, 16.46], [0.295, 7.812, 17.93], [3.786, 6.23, 21.583], [5.551, 5.087, 19.888], [5.258, 8.785, 16.395], [7.277, 8.951, 21.784], [9.027, 10.065, 22.069], [7.28, 6.232, 21.583], [9.028, 0.93, 23.541], [1.956, 5.132, 20.002], [0.328, 6.39, 19.458], [5.53, 10.068, 22.072], [7.287, 3.702, 21.775], [2.031, 3.372, 23.585], [0.322, 1.163, 19.529], [7.566, 2.25, 15.064], [6.984, 7.957, 15.699], [7.863, 0.29, 17.544], [0.283, 6.233, 21.582], [5.535, 4.818, 22.06], [5.531, 0.934, 23.548], [0.279, 7.475, 23.172], [8.97, 10.322, 19.863], [3.781, 7.476, 23.172], [9.01, 7.584, 19.628], [9.026, 8.62, 23.596], [5.258, 7.536, 19.417], [8.954, 4.036, 18.229], [1.956, 10.304, 19.968], [7.218, 6.554, 19.466], [0.281, 2.229, 23.166], [2.03, 6.176, 23.538], [3.785, 3.7, 21.773], [2.031, 0.93, 23.539], [0.278, 0.982, 21.582], [7.247, 8.16, 17.913], [7.311, 1.353, 19.421], [7.277, 7.476, 23.173], [5.909, 10.322, 19.834], [3.585, 1.332, 19.437], [2.03, 10.064, 22.067], [5.421, 9.129, 18.326], [3.656, 6.127, 19.479], [9.734, 2.675, 16.755], [0.133, 5.119, 17.874], [9.177, 2.418, 19.508], [2.254, 7.59, 19.386], [3.788, 0.982, 21.584], [2.03, 8.619, 23.594], [1.926, 9.078, 18.08], [10.44, 9.03, 13.882], [7.278, 0.982, 21.585], [0.283, 3.702, 21.771], [5.528, 8.623, 23.601], [2.034, 4.816, 22.06], [9.031, 6.178, 23.54], [5.533, 3.376, 23.586], [1.677, 5.814, 16.234], [0.306, 10.396, 17.914], [7.011, 9.454, 14.459], [7.393, 5.357, 17.861], [4.519, 9.292, 13.545], [5.47, 3.978, 17.873], [9.455, 0.451, 15.371], [7.353, 2.717, 17.779], [8.51, 1.521, 16.224], [5.141, 3.527, 15.508], [5.424, 0.831, 15.857], [5.41, 2.286, 19.429], [4.269, 2.053, 15.735], [3.706, 10.215, 18.171]]}, "structure_after_r2SCAN": {"cell_angstrom": [10.5, 10.5, 29.0], "elements": "O O Si O O O O O O Si Si O Si Si Si O O O Si O O O Si O O O Si Si O O Si O O O Si O Si O O Si O O O O O Si O Si O Si Si O O Si Si Si O O O O O Si O O O O Si Si O O O O Hf O O Hf Hf O O Hf O O O Hf O O O O O O O O O Hf O O O Hf Hf O O Hf O Hf O O Hf O Hf O Hf O O O Hf O Hf Hf O O O O O Hf Hf O Hf Hf Hf Hf O O O O O O Hf O O O O Hf O O Y O O O O Y O O Tc O O O Tc O", "tags": "01111011100000101111101111100001011011100010001001100011011011101101010121122121111122211211222211222111122221212111122222112112111111221122222211111111111111", "positions_angstrom": [[4.499, 5.243, 8.224], [2.509, 3.127, 9.377], [5.21, 4.37, 12.019], [8.129, 7.212, 13.821], [2.106, 7.706, 11.272], [5.368, 9.921, 8.054], [1.992, 4.356, 14.79], [9.293, 0.397, 9.774], [0.119, 6.315, 10.178], [0.792, 3.009, 8.874], [7.914, 2.068, 6.6], [8.447, 5.785, 8.733], [2.76, 0.124, 5.86], [0.438, 2.083, 6.09], [9.099, 6.724, 9.843], [2.792, 8.955, 5.446], [1.468, 5.321, 12.244], [9.041, 8.22, 9.164], [1.559, 6.231, 10.907], [8.28, 6.622, 11.212], [0.937, 9.362, 9.519], [0.823, 3.657, 5.705], [7.246, 6.855, 12.408], [5.942, 1.268, 10.013], [9.771, 9.024, 11.472], [8.032, 2.255, 11.209], [0.106, 9.963, 12.502], [3.788, 9.513, 8.247], [1.086, 4.467, 8.156], [6.609, 2.054, 5.595], [2.963, 7.455, 6.277], [2.658, 5.687, 9.897], [4.731, 3.863, 5.97], [5.791, 2.874, 12.294], [3.559, 4.454, 9.398], [4.02, 1.155, 5.441], [2.507, 5.149, 13.492], [2.716, 6.646, 14.13], [6.401, 8.206, 12.13], [8.201, 5.135, 7.276], [9.337, 1.757, 5.847], [6.716, 5.608, 6.707], [10.049, 0.99, 12.268], [8.079, 3.522, 7.304], [2.84, 0.066, 7.479], [6.01, 0.874, 8.469], [6.319, 5.515, 12.399], [5.057, 2.26, 6.127], [9.622, 5.495, 6.506], [9.446, 1.595, 10.871], [6.523, 1.71, 11.455], [3.342, 8.028, 7.754], [1.396, 0.926, 5.399], [5.08, 5.308, 6.695], [2.111, 9.192, 10.658], [9.535, 7.897, 14.566], [7.493, 1.018, 7.79], [1.658, 10.061, 11.981], [3.899, 4.589, 12.911], [1.676, 6.366, 6.294], [4.764, 4.252, 10.474], [5.979, 9.519, 13.017], [10.356, 2.746, 10.136], [4.261, 6.503, 5.896], [3.466, 9.59, 9.866], [-0.021, 6.696, 14.889], [0.707, 5.04, 6.643], [9.861, 9.39, 9.888], [0.707, 1.94, 7.672], [3.378, 2.581, 17.191], [5.08, 1.998, 7.74], [6.457, 0.364, 12.304], [8.812, 5.181, 21.87], [2.89, 1.838, 14.326], [5.423, 6.93, 14.771], [3.56, 2.594, 22.975], [7.06, 2.595, 22.977], [3.523, 5.707, 17.487], [5.309, 6.543, 23.35], [3.836, 8.137, 14.762], [1.689, 2.648, 19.196], [8.814, 8.478, 15.938], [8.742, 5.433, 19.743], [8.956, 9.32, 17.999], [0.056, 9.318, 21.594], [8.813, 3.739, 23.399], [3.56, 9.317, 21.591], [2.384, 8.398, 16.248], [0.086, 8.147, 17.796], [3.564, 6.595, 21.392], [5.349, 5.436, 19.682], [5.049, 8.913, 16.257], [7.054, 9.316, 21.592], [8.805, 10.43, 21.877], [7.058, 6.597, 21.392], [8.806, 1.295, 23.35], [1.759, 5.488, 19.814], [0.126, 6.72, 19.269], [5.308, 10.433, 21.88], [7.065, 4.067, 21.584], [1.809, 3.736, 23.393], [0.11, 1.489, 19.329], [7.265, 2.497, 14.881], [6.786, 8.02, 15.632], [7.516, 0.578, 17.426], [0.061, 6.597, 21.39], [5.313, 5.183, 21.868], [5.309, 1.298, 23.356], [0.057, 7.84, 22.98], [8.756, 10.662, 19.69], [3.559, 7.841, 22.98], [8.805, 7.907, 19.477], [8.804, 8.985, 23.404], [5.042, 7.914, 19.229], [8.74, 4.371, 18.015], [1.739, 10.641, 19.769], [7.004, 6.875, 19.273], [0.059, 2.594, 22.974], [1.808, 6.541, 23.346], [3.563, 4.065, 21.582], [1.808, 1.294, 23.347], [0.056, 1.346, 21.39], [7.053, 8.451, 17.793], [7.072, 1.703, 19.246], [7.055, 7.841, 22.981], [5.636, 10.696, 19.685], [3.362, 1.633, 19.228], [1.808, 10.428, 21.875], [5.268, 9.495, 18.127], [3.471, 6.487, 19.294], [9.466, 2.975, 16.515], [-0.072, 5.428, 17.71], [8.96, 2.75, 19.288], [2.074, 7.926, 19.161], [3.566, 1.346, 21.393], [1.808, 8.984, 23.403], [1.722, 9.392, 17.839], [10.306, 9.19, 13.89], [7.056, 1.347, 21.393], [0.061, 4.066, 21.58], [5.306, 8.988, 23.409], [1.812, 5.18, 21.868], [8.809, 6.543, 23.348], [5.311, 3.741, 23.395], [1.55, 6.002, 16.11], [0.084, 10.719, 17.72], [6.826, 9.506, 14.396], [7.176, 5.703, 17.619], [4.397, 9.399, 13.351], [5.238, 4.294, 17.636], [9.068, 0.628, 15.29], [7.129, 3.038, 17.569], [8.202, 1.815, 16.07], [4.941, 3.723, 15.331], [5.062, 1.031, 15.693], [5.17, 2.636, 19.198], [3.965, 2.302, 15.525], [3.505, 10.504, 17.968]]}, "run_times": ["melt and quench of 2 cells with the learned potential PET-MAD, 64 runs (158 atoms): 2,080 to 5,128 s each on 4 vCPUs (AMD EPYC, Intel Xeon).", "r²SCAN relaxation, 128 runs (158 atoms): 125 to 677 s each on 16 vCPUs (AMD EPYC, Intel Xeon).", "HSE06 single point, 3 runs (158 atoms): 720 to 1,061 s each on 16 vCPUs (AMD EPYC)."]}